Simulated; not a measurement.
{"formula": "La2SiO4(CO3)", "space_group": "P-1", "property": "lattice thermal conductivity", "of": {"temperature_K": 600}, "method": {"name": "the phonons' Boltzmann equation with three-phonon, four-phonon and isotope scattering, and wave-like tunnelling between branches, on forces from r²SCAN", "program": "The DFT code, phono3py 4.13 and FourPhonon 1.3, with our own scripts for the force constants", "known_error": "In our test of r²SCAN near 300 K on 7 crystals with such strongly damped phonons, it was typically a factor of 1.4 from the measured value, and mostly too low."}, "notes": ["The crystal is taken as perfectly ordered, and any mixing of its elements on one kind of site, as in a solid solution, would usually lower the conductivity, and greatly if their masses differ widely.", "The conductivity is a mean over directions, for the perfect lattice as it is at 0 K, whether or not that survives to this temperature.", "The force constants were fitted to the forces in 142 randomly displaced supercells, with Born charges found by perturbation theory with r²SCAN.", "The strongest bonds set the cubic forces' share, which says little of a loosely held atom.", "The carriers' medians are weighted by the heat that each mode carries, and that of the free path needn't be the product of the other two. These medians follow whichever modes still carry the heat, so more scattering can raise them.", "Branches are counted from the lowest at each wavevector.", "The phonons' mesh has 343 wavevectors, and a listed mode's share of the heat is that of all its equivalent wavevectors together. The modes nearest Γ also stand for the longer waves that the mesh misses, so their shares, and those of the lowest frequencies, depend on the mesh. The four-phonon rates are sampled at random, so the lifetime and share of a mode that is scattered mostly that way can be far off.", "Tunnelling between branches is in the conductivity, and is left out of the shares of the heat and of the medians.", "An element's sites are numbered in the order in which the structure lists them.", "Wavevectors q are in the reciprocal axes of the conventional cell.", "The remaining notes are on the crystal's structure and ground state.", "The gap in r²SCAN is typically 20 to 30% too narrow, by our tests."], "caution": "Some of these results are doubtful; see the notes after them.", "structure": {"cell": {"a": 6.751, "b": 6.759, "c": 7.028, "alpha": 94.42, "beta": 117.38, "gamma": 90.76}, "sites": [["La", "2i", 0.2177, 0.361, 0.2888], ["La", "2i", 0.2496, 0.0956, 0.7886], ["Si", "2i", 0.2471, 0.8502, 0.2711], ["C", "2i", 0.3155, 0.5969, 0.7666], ["O", "2i", 0.0141, 0.723, 0.1013], ["O", "2i", 0.1628, 0.0181, 0.3987], ["O", "2i", 0.1735, 0.7255, 0.7531], ["O", "2i", 0.2407, 0.4244, 0.6617], ["O", "2i", 0.3647, 0.9706, 0.1539], ["O", "2i", 0.4036, 0.6916, 0.4278], ["O", "2i", 0.475, 0.3613, 0.1201]], "relaxed_in": "r²SCAN", "starting_structure": "a guess, made by putting other elements into another crystal's structure, and relaxing or resizing it with learned potentials"}, "values": {"conductivity_W_per_m_K": 1.4, "conductivity_by_axis_W_per_m_K": {"a": 1.5, "b": 1.4, "c": 1.3}, "principal_conductivities_W_per_m_K": [1.2, 1.4, 1.6], "isotopically_pure_conductivity_W_per_m_K": 1.4, "conductivity_in_100_nm_grains_W_per_m_K": 1.3, "conductivity_by_axis_within_one_100_nm_grain_W_per_m_K": {"a": 1.4, "b": 1.3, "c": 1.2}, "frequency_below_which_heat_is_carried_in_100_nm_grains_cm-1": {"50%": 67, "90%": 407}, "percent_of_heat_by_the_lowest_three_branches_in_100_nm_grains": 55, "lattice_thermal_diffusivity_mm2_per_s": 0.5, "isochoric_heat_capacity_MJ_per_m3_K": 2.79, "heat_carriers": {"median_free_path_nm": 4.5, "median_speed_km_per_s": 2.5, "median_lifetime_ps": 1.7, "percent_of_heat_capacity_that_carries_half_the_heat": 0.96}, "frequency_below_which_heat_is_carried_cm-1": {"50%": 58, "90%": 383}, "percent_of_heat_by_frequency_cm-1": {"0 to 100": 68, "100 to 200": 14, "200 to 300": 5, "300 to 400": 3, "400 to 500": 2, "500 to 600": 2, "600 to 700": 0, "700 to 800": 0, "over 800": 5}, "percent_of_heat_by_branch": {"1": 23, "2": 27, "3": 10, "4": 3, "5": 3, "6": 3, "7 to 66": 31}, "modes_that_carry_the_most_heat": [{"branch": 1, "at": "q = (0, 1/7, 0)", "equivalent_wavevectors": 2, "frequency_cm-1": 18, "speed_km_per_s": 2.7, "lifetime_ps": 25, "percent_of_heat": 3.0}, {"branch": 2, "at": "q = (1/7, 0, 0)", "equivalent_wavevectors": 2, "frequency_cm-1": 26, "speed_km_per_s": 3.5, "lifetime_ps": 12, "percent_of_heat": 2.5}, {"branch": 1, "at": "q = (1/7, 0, 0)", "equivalent_wavevectors": 2, "frequency_cm-1": 23, "speed_km_per_s": 2.8, "lifetime_ps": 17, "percent_of_heat": 2.5}, {"branch": 2, "at": "q = (0, 0, 1/7)", "equivalent_wavevectors": 2, "frequency_cm-1": 24, "speed_km_per_s": 3.0, "lifetime_ps": 15, "percent_of_heat": 2.3}, {"branch": 3, "at": "q = (0, 0, 1/7)", "equivalent_wavevectors": 2, "frequency_cm-1": 46, "speed_km_per_s": 5.5, "lifetime_ps": 3.9, "percent_of_heat": 2.0}, {"branch": 2, "at": "q = (0, 1/7, 0)", "equivalent_wavevectors": 2, "frequency_cm-1": 21, "speed_km_per_s": 3.0, "lifetime_ps": 13, "percent_of_heat": 2.0}, {"branch": 1, "at": "q = (1/7, 0, −1/7)", "equivalent_wavevectors": 2, "frequency_cm-1": 21, "speed_km_per_s": 2.7, "lifetime_ps": 15, "percent_of_heat": 1.9}, {"branch": 2, "at": "q = (1/7, 0, −1/7)", "equivalent_wavevectors": 2, "frequency_cm-1": 27, "speed_km_per_s": 3.4, "lifetime_ps": 9.2, "percent_of_heat": 1.9}], "heat_capacity_weighted_anharmonic_linewidth_percent_of_frequency": 5.0, "cubic_forces_at_classical_thermal_displacements_percent_of_harmonic": 18, "four_phonon_percent_of_heat_carrying_phonons_scattering": 23, "tunnelling_percent_of_conductivity": 36}, "ground_state": {"method": "r²SCAN", "program": "dft", "energy_above_hull_meV_per_atom": 0, "magnetic_order": "none"}, "notes_on_the_results": {"notes": ["The direction of the lowest principal value lies 36° from c.", "The conductivity would be 24% higher without four-phonon scattering, and unchanged in the relaxation-time approximation.", "Our own correction for the longest sound waves, which phono3py's mesh samples poorly, gives 9% of the conductivity.", "The grains' walls are taken to scatter every phonon. The conductivity in grains includes 0.50 W/(m K) of tunnelling, which was calculated again with the walls' scattering added to the modes' widths. The values by axis within one grain include tunnelling.", "Tunnelling isn't calculated again for the mean values without four-phonon scattering and with one isotope of each element, but is held at 0.50 W/(m K).", "By the fitted force constants, the lowest optical mode at Γ is 66 cm⁻¹, with 81% of its kinetic energy on La (74% on La1) and 16% on O; and the lowest mode of the waves that double the cell, at q = (0, 0, 1/2), is 47 cm⁻¹, with 72% of its kinetic energy on La (69% on La1) and 24% on O. A mode can be low because its atoms are heavy, so these shares needn't show which atom is held most loosely.", "At 600 K its phonons are strongly damped. Heat then also shifts their frequencies, which is left out, and can change the value by a third or more.", "A separate calculation of its harmonic spectrum, by frozen waves, found no imaginary mode at its own wavevectors."]}, "run_times": {"this_property": ["Drawing of randomly displaced supercells: 4 s on 4 vCPUs (Intel Xeon).", "r²SCAN single point, 118 runs: from 7 s (110 atoms, 2 k-points) to 30 s (110 atoms, 2×2×2 k-mesh) on 16 vCPUs (AMD EPYC), summing to 27 min.", "r²SCAN single point, 28 runs (66 atoms, 4 k-points): 20 to 24 s each on 4 vCPUs (AMD EPYC), summing to 10 min.", "r²SCAN DFPT permittivity and Born charges with their ground state (22 atoms, 48 k-points, further k-points of its own for the field's response): 56 s on 16 vCPUs (Intel Xeon).", "phono3py and FourPhonon, phonon Boltzmann transport with three-phonon scattering and randomly sampled four-phonon processes, after a fit of force constants to given forces (22 atoms, 343 three-phonon q-points): 16 min on 16 vCPUs (AMD EPYC).", "Together these used 13 vCPU-hours."]}}